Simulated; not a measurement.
{"formula": "InAs", "crystal": "InAs", "space_group": "F-43m", "property": "how much a point defect lowers the lattice thermal conductivity", "of": {"defect": "Mg on In's site", "site": "4a (0, 0, 0)", "charge": -1, "unpaired_electrons": 0, "guest's_distance_from_that_site_in_r²SCAN_Å": 0.01, "masses_amu": {"Mg": 24.3, "In": 114.8}, "1e20_per_cm3_as_percent_of_the_atoms": 0.29}, "series": ["Defects on In's site in InAs, at a charge of −1, as scatterers of heat", "Mg on In's site in InAs, at each charge, as a scatterer of heat", "Mg on In's site in different crystals, at a charge of −1, as a scatterer of heat"], "method": {"programs": "VASP 6.6.1 for the forces, phono3py 4.13 for three-phonon scattering and the Boltzmann equation, FourPhonon 1.3 for four-phonon scattering, and our own scripts for the sum over the three lowest branches, isotope scattering (by Tamura's formula), relaxations, force constants and T-matrix", "steps": ["The defect's spin and starting structure were taken from a separate search of ours in VASP, among several structures. By that search's energies in r²SCAN+rVV10, set against HSE06's band edges, this is its stable charge for Fermi levels from 0.02 to 0.43 eV above the valence-band top, in a gap of 0.43 eV.", "It was relaxed in r²SCAN in supercells of 64 and 216 sites, and from r²SCAN's structure in HSE06 and in PBEsol in 64, each at that method's own lattice constants, in a uniform background charge. Since one k-point can distort a defect in the small supercell, r²SCAN relaxed it there with 4 symmetric ones, and the force that one alone then leaves was taken out of the other two methods' relaxations. Its distances and stretching constants are given for the large supercell in r²SCAN, and for the small one in the other two.", "In each of those, force constants were calculated for the guest and its first neighbours, and for any far-moved or spin-bearing atoms and their neighbours, by moves of ±0.02 Å, with symmetry used for equivalent atoms. In r²SCAN's small supercell that was done for the nearest 17 atoms, out to about the second neighbours, and every method takes the outer ones' part from there. HSE06 and PBEsol take the change from the small supercell to the large one from r²SCAN. Further out, to about 12 Å, the change in the force constants comes from the defect's strain and the pure crystal's third-order constants.", "Each phonon's rate of scattering is the T-matrix's, which holds to all orders for one defect in an endless crystal (after Mingo and others, 2010). It's averaged over the defect's orientations, multiplied by the concentration, and added to the phonon's other rates. A rate that is given for a frequency is a weighted mean over the phonons within about 12% of it, each scaled to it as the fourth power (or within about 20% and as the square, for the pure crystal's). So near a sharp resonance it can be far from the rate at that very frequency. Mass and bonds interfere, so their separate parts don't add up to the whole. A resonance here is a frequency at which one scattering channel's phase shift rises through an odd multiple of π/2, where that channel scatters as strongly as it can. It may be sharp or very broad, and is counted only if the shift goes on by at least 0.1π before it falls back. The shifts are found with the crystal's spectrum smoothed over about 0.2% of its highest frequency, so a resonance that needs a sharper feature of that spectrum, such as a flat band's edge, isn't counted. In 200 tests on coarser grids of frequencies and wavevectors, 96% gave the same result within 3%. In the others the lowest resonance moved by up to 60%, or was found on only one grid.", "The pure crystal was relaxed in each method, at 0 K and with no thermal expansion. HSE06's was relaxed in r²SCAN with the hybrid's change in the forces and stress added, as found in a supercell of 64 atoms.", "Its harmonic force constants come from moving each atom by ±0.02 Å, in r²SCAN in a supercell of 216 atoms. HSE06's and PBEsol's are those, plus the method's own difference from r²SCAN in 64 atoms. Each supercell has one k-point, away from Γ, and a cutoff of 420 eV. The host's In has its d shell in the PAW core. The dipoles' long-range part has VASP's Born charges in PBEsol, and the electronic permittivity in HSE06 from our DFT code. It's multiplied by 1.01 in HSE06 and 0.86 in PBEsol, as fitted to their distant force constants.", "Its third- and fourth-order constants were fitted to the forces in small, randomly shaken supercells, in r²SCAN and in PBEsol. HSE06 has no fit of its own. It takes r²SCAN's, with the third order multiplied by 1.03, the ratio of the two methods' cubic forces in one shaken supercell.", "The conductivity is the lattice's alone, with three-phonon, four-phonon and natural isotope scattering, and is a mean over directions unless one is named. Relaxation times were summed over a mesh of 29,791 wavevectors, except in the three lowest branches, which our own script summed over 6,000 distinct ones that crowd towards Γ. There the three- and four-phonon rates are interpolated, with the three-phonon ones near Γ calculated on meshes two and four times as fine. For longer waves than were calculated, both are taken to fall as the square of the frequency. What the full solution of the Boltzmann equation adds to the relaxation times' result was taken from a mesh of 9,261 wavevectors, and the tunnelling between branches was added."], "known_error": "This method missed our pass mark against measurements at 300 K. For 11 impurities that give few free carriers, r²SCAN's added thermal resistivity is typically off by a factor of 1.6, either way, where the mark was 1.5. The worst three are off by 2.5 to 3, and the conductivity itself typically by 22%. Of 21 pairs of their samples that differ clearly, 15 are in the right order. A twelfth impurity gave no result. It's much worse for dopants that give free carriers. For five in Si, 3C-SiC and GaN, the measured added resistivity is typically four times r²SCAN's, and can be far more, probably because the carriers' own scattering is left out. So these values aren't those of a crystal with that many free carriers. The change in the force constants is cut off beyond the nearest atoms, in every method alike. Against r²SCAN's own forces for a frozen sound wave, on ten dopants, that put the bonds' part of the scattering off by about 10% in the middle of the acoustic band, and by a typical factor of 1.5 (2.7 at worst) at the lowest frequencies tested, either way. Against published calculations of 12 defects, r²SCAN's added resistivity is within 40% for nine. For three shallow dopants it's about two to four times smaller than theirs, which we haven't explained."}, "results": {"r²SCAN": {"mean_conductivity_at_300_K_without_free_carriers_W_per_m_K": {"pure": 25.3, "1e17 per cm³": 25.3, "1e18 per cm³": 25.2, "1e19 per cm³": 24.2, "1e20 per cm³": 18.7, "1e21 per cm³": 9.42}, "defects_per_cm3_that_lower_it_by": {"a tenth": 2.6e+19, "half": 4.3e+20}, "with_1e20_defects_per_cm3": {"fall_at_300_K_percent": 26, "added_thermal_resistivity_at_300_K_m_K_per_kW": 14, "conductivity_at_300_K_with_part_of_the_scattering_W_per_m_K": {"the change of mass alone": 20.5, "the change of the bonds alone": 21.4}, "other_conductivities_W_per_m_K": {"at 200 K": {"pure": 42.9, "with_defects": 27.6}, "at 400 K": {"pure": 17.5, "with_defects": 14.0}, "at 600 K": {"pure": 10.3, "with_defects": 8.98}, "with boundaries that limit free paths to 20 nm, at 300 K": {"pure": 3.37, "with_defects": 2.91}, "with boundaries that limit free paths to 100 nm, at 300 K": {"pure": 7.73, "with_defects": 6.02}, "with boundaries that limit free paths to 1000 nm, at 300 K": {"pure": 16.4, "with_defects": 11.8}}, "below_which_half_of_the_heat_is_carried_by_relaxation_times_at_300_K": {"frequency_THz": {"pure": 1.1}, "free_path_nm": {"pure": 420}}, "mean_scattering_rates_of_phonons_at_300_K_per_ns": {"0.5 THz": {"by_the_defects": 0.064, "by_their_mass_alone": 0.037, "by_their_bonds_alone": 0.03, "in_the_pure_crystal": 2.8}, "1 THz": {"by_the_defects": 1.6, "by_their_mass_alone": 0.78, "by_their_bonds_alone": 1.0, "in_the_pure_crystal": 5.0}, "1.5 THz": {"by_the_defects": 17, "by_their_mass_alone": 7.8, "by_their_bonds_alone": 12, "in_the_pure_crystal": 29}, "2 THz": {"by_the_defects": 49, "by_their_mass_alone": 40, "by_their_bonds_alone": 9.5, "in_the_pure_crystal": 100}}}, "lowest_resonance": {"frequency_THz": 2.4}, "the_guest's_neighbours": [{"to": "4 As", "distance_Å": 2.6, "stretching_constant_eV_per_Å2": 4.0}], "In's_neighbours_in_the_pure_crystal": [{"to": "4 As", "distance_Å": 2.65, "stretching_constant_eV_per_Å2": 5.2}], "principal_stiffnesses_against_moving_that_atom_alone_eV_per_Å2": {"Mg": [6.0, 6.0, 6.0], "In in the pure crystal": [8.2, 8.2, 8.2]}}, "HSE06": {"mean_conductivity_at_300_K_without_free_carriers_W_per_m_K": {"pure": 28.4, "1e17 per cm³": 28.4, "1e18 per cm³": 28.3, "1e19 per cm³": 27.1, "1e20 per cm³": 20.8, "1e21 per cm³": 10.2}, "defects_per_cm3_that_lower_it_by": {"a tenth": 2.5e+19, "half": 4e+20}, "with_1e20_defects_per_cm3": {"fall_at_300_K_percent": 27, "added_thermal_resistivity_at_300_K_m_K_per_kW": 13, "conductivity_at_300_K_with_part_of_the_scattering_W_per_m_K": {"the change of mass alone": 23.0, "the change of the bonds alone": 23.6}, "other_conductivities_W_per_m_K": {"at 200 K": {"pure": 47.7, "with_defects": 30.5}, "at 400 K": {"pure": 19.9, "with_defects": 15.7}, "at 600 K": {"pure": 11.9, "with_defects": 10.2}, "with boundaries that limit free paths to 20 nm, at 300 K": {"pure": 3.5, "with_defects": 3.03}, "with boundaries that limit free paths to 100 nm, at 300 K": {"pure": 8.21, "with_defects": 6.38}, "with boundaries that limit free paths to 1000 nm, at 300 K": {"pure": 18.0, "with_defects": 12.8}}, "below_which_half_of_the_heat_is_carried_by_relaxation_times_at_300_K": {"frequency_THz": {"pure": 1.1}, "free_path_nm": {"pure": 470}}, "mean_scattering_rates_of_phonons_at_300_K_per_ns": {"0.5 THz": {"by_the_defects": 0.057, "by_their_mass_alone": 0.033, "by_their_bonds_alone": 0.027, "in_the_pure_crystal": 2.5}, "1 THz": {"by_the_defects": 1.3, "by_their_mass_alone": 0.65, "by_their_bonds_alone": 0.83, "in_the_pure_crystal": 4.1}, "1.5 THz": {"by_the_defects": 14, "by_their_mass_alone": 6.1, "by_their_bonds_alone": 11, "in_the_pure_crystal": 23}, "2 THz": {"by_the_defects": 46, "by_their_mass_alone": 39, "by_their_bonds_alone": 11, "in_the_pure_crystal": 88}}}, "lowest_resonance": {"frequency_THz": 2.4}, "the_guest's_neighbours": [{"to": "4 As", "distance_Å": 2.6, "stretching_constant_eV_per_Å2": 4.0}], "In's_neighbours_in_the_pure_crystal": [{"to": "4 As", "distance_Å": 2.65, "stretching_constant_eV_per_Å2": 5.3}], "principal_stiffnesses_against_moving_that_atom_alone_eV_per_Å2": {"Mg": [6.0, 6.0, 6.0], "In in the pure crystal": [8.4, 8.4, 8.4]}}, "PBEsol": {"mean_conductivity_at_300_K_without_free_carriers_W_per_m_K": {"pure": 21.6, "1e17 per cm³": 21.5, "1e18 per cm³": 21.4, "1e19 per cm³": 20.5, "1e20 per cm³": 15.6, "1e21 per cm³": 8.01}, "defects_per_cm3_that_lower_it_by": {"a tenth": 2.2e+19, "half": 4.1e+20}, "with_1e20_defects_per_cm3": {"fall_at_300_K_percent": 27, "added_thermal_resistivity_at_300_K_m_K_per_kW": 18, "conductivity_at_300_K_with_part_of_the_scattering_W_per_m_K": {"the change of mass alone": 17.5, "the change of the bonds alone": 17.4}, "other_conductivities_W_per_m_K": {"at 200 K": {"pure": 37.1, "with_defects": 23.3}, "at 400 K": {"pure": 14.6, "with_defects": 11.5}, "at 600 K": {"pure": 8.51, "with_defects": 7.34}, "with boundaries that limit free paths to 20 nm, at 300 K": {"pure": 3.21, "with_defects": 2.74}, "with boundaries that limit free paths to 100 nm, at 300 K": {"pure": 7.06, "with_defects": 5.37}, "with boundaries that limit free paths to 1000 nm, at 300 K": {"pure": 14.2, "with_defects": 9.94}}, "below_which_half_of_the_heat_is_carried_by_relaxation_times_at_300_K": {"frequency_THz": {"pure": 1.0}, "free_path_nm": {"pure": 360}}, "mean_scattering_rates_of_phonons_at_300_K_per_ns": {"0.5 THz": {"by_the_defects": 0.094, "by_their_mass_alone": 0.045, "by_their_bonds_alone": 0.054, "in_the_pure_crystal": 3.2}, "1 THz": {"by_the_defects": 2.9, "by_their_mass_alone": 1.0, "by_their_bonds_alone": 2.6, "in_the_pure_crystal": 7.5}, "1.5 THz": {"by_the_defects": 30, "by_their_mass_alone": 14, "by_their_bonds_alone": 22, "in_the_pure_crystal": 40}, "2 THz": {"by_the_defects": 42, "by_their_mass_alone": 35, "by_their_bonds_alone": 18, "in_the_pure_crystal": 110}}}, "lowest_resonance": {"frequency_THz": 2.2}, "the_guest's_neighbours": [{"to": "4 As", "distance_Å": 2.59, "stretching_constant_eV_per_Å2": 4.0}], "In's_neighbours_in_the_pure_crystal": [{"to": "4 As", "distance_Å": 2.65, "stretching_constant_eV_per_Å2": 5.2}], "principal_stiffnesses_against_moving_that_atom_alone_eV_per_Å2": {"Mg": [5.8, 5.8, 5.8], "In in the pure crystal": [7.9, 7.9, 7.9]}}}, "agreement": "At 300 K, 1e20 of these defects per cm³ lower the mean conductivity by 26% in r²SCAN, 27% in HSE06 and 27% in PBEsol. So the methods roughly agree on the added resistivity, whose largest value is 1.37 times the smallest. Beside that of the In that it replaces, the guest's mean stiffness is 26% lower in r²SCAN, 28% lower in HSE06 and 26% lower in PBEsol. In every method the changes of mass and of the bonds scatter about equally. The lowest resonance is at 2.4 THz in r²SCAN, 2.4 THz in HSE06 and 2.2 THz in PBEsol.", "structure": {"host": {"cell_in_Å": {"r²SCAN": {"a": 6.131}, "HSE06": {"a": 6.109}, "PBEsol": {"a": 6.123}}, "sites_in_r²SCAN": [["In", "4a", 0.0, 0.0, 0.0], ["As", "4c", 0.25, 0.25, 0.25]], "starting_structure": "a measured one from the Crystallography Open Database"}, "the_guest's_place_in_r²SCAN_as_fractions_of_the_cell": [0.001, 0.001, 0.999], "nearby_atoms_in_r²SCAN_in_Å_from_the_guest_with_x_along_a_and_y_in_the_plane_of_a_and_b": [["Mg", 0.0, 0.0, 0.0], ["As", 1.5, 1.5, 1.51], ["As", -1.5, -1.5, 1.5], ["As", -1.51, 1.5, -1.5], ["As", 1.5, -1.51, -1.5], ["In", 3.04, 3.04, 0.04], ["In", -0.04, 3.04, -3.04], ["In", 3.04, -0.04, -3.04], ["In", -3.05, -3.05, 0.04], ["In", -3.05, 0.03, -3.04], ["In", 3.04, 0.03, 3.05], ["In", -0.04, -3.05, 3.05], ["In", 3.04, -3.05, -0.03], ["In", 0.03, -3.05, -3.04], ["In", -3.05, 3.04, -0.03], ["In", -3.05, -0.04, 3.05], ["In", 0.03, 3.04, 3.05]]}, "notes": {"on all the methods": ["These values are for this defect alone, spread at random, with no clusters or precipitates. The higher concentrations may be far more than the crystal can dissolve.", "A charged defect comes with free carriers or with other defects that balance its charge, and their own scattering is left out, as is any heat that carriers conduct. For a shallow dopant, the free carriers can scatter more than the dopant does.", "The charge's pull on the ions is included only within the supercell. In 16 tests in r²SCAN, carrying it on to 11 Å by Coulomb's law typically raised the added resistivity by about 10% (from −4 to +21%), so it's probably a little low here, unless other charges screen that pull. The rates at the lowest frequencies typically rose by half, and at most nearly threefold, while some others fell. In 56 more tests it moved the lowest resonance by over 10% in about a tenth, and at most by a factor of two.", "Spin–orbit coupling is left out.", "In r²SCAN, the added resistivity at 1e20 per cm³ changes by 1.6% without the finest mesh of wavevectors, by relaxation times, and by 21% if the second neighbours' own force constants come from the strain alone. So the change in the bonds reaches far, and some of it probably lies beyond the atoms that were moved.", "The pure crystal's band gap closes, or nearly so, at Γ in r²SCAN and PBEsol. The supercells' k-points avoid Γ, and have a gap.", "The pure crystal's own force constants and scattering rates were calculated once beforehand, in 125 core-hours, which the runs below leave out.", "VASP prints its BRMIX warning once in a charged cell's first, rough run, since that starts from neutral atoms' density. That one is harmless."]}, "run_times": ["r²SCAN relaxation in VASP, 2 runs (64 to 216 atoms): 493 to 1,055 s each on 32 vCPUs (AMD EPYC).", "r²SCAN relaxation in VASP (64 atoms): 69 s on 16 vCPUs (AMD EPYC).", "r²SCAN force constants in VASP (64 atoms): 828 s on 16 vCPUs (AMD EPYC).", "the change in the force constants, and the supercell's stability, 4 runs: 2 s each on 4 vCPUs (AMD EPYC, Intel Xeon).", "r²SCAN force constants in VASP, 2 runs (216 atoms): 1,344 to 1,654 s each on 32 vCPUs (AMD EPYC, Intel Xeon).", "the T-matrix, and the Boltzmann equation in phono3py, 3 runs: 407 to 442 s each on 16 vCPUs (AMD EPYC).", "the scattering's phase shifts, for any resonances, 3 runs: 93 to 99 s each on 16 vCPUs (Intel Xeon).", "HSE06 relaxation in VASP (64 atoms): 589 s on 16 vCPUs (AMD EPYC).", "HSE06 force constants in VASP (64 atoms): 1,967 s on 16 vCPUs (AMD EPYC).", "PBEsol relaxation in VASP, 3 runs (64 atoms): 34 to 340 s each on 16 vCPUs (AMD EPYC).", "PBEsol force constants in VASP (64 atoms): 228 s on 16 vCPUs (AMD EPYC)."]}